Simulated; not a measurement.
{"formula": "Ba8InGe2", "space_group": "C2/m", "property": "electric field gradients and quadrupole couplings", "method": {"name": "r²SCAN", "program": "dft", "known_error": "These runs use the DFT code's usual PAW data, as the ground state did."}, "notes": ["The gradients are for atoms at rest. Vzz is the tensor's principal value of largest size. A coupling is the size of eQVzz/h, for the isotope's tabulated quadrupole moment Q (Stone, IAEA, INDC(NDS)-0833, 2021). A site's number counts its element's sites in the structure's order.", "Spin–orbit coupling is left out, which can move the gradients at and beside In. In our tests it moved some heavy elements' by next to nothing, and Bi's in Bi₂Se₃ by over half.", "The gradients are those of the magnetic state, whose order, uneven filling of the orbitals or slight distortion can give a site a gradient or an asymmetry that the structure's symmetry forbids. Where it makes a site's atoms differ, the largest is given. An NQR line leaves out the hyperfine field of that order, which would split it."], "caution": "Some of these results are doubtful; see the notes after them.", "structure": {"cell": {"a": 21.323, "b": 5.81, "c": 8.092, "beta": 102.93}, "sites": [["Ba", "4i", 0.0927, 0, 0.4425], ["Ba", "4i", 0.1695, 0, 0.9553], ["Ba", "4i", 0.2935, 0, 0.6736], ["Ba", "4i", 0.4572, 0, 0.2034], ["In", "2a", 0, 0, 0], ["Ge", "4i", 0.3022, 0, 0.2755]], "relaxed_in": "r²SCAN", "starting_structure": "a calculated one from the Alexandria database"}, "values": {"sites": {"Ba1": {"Vzz_1e21_V_per_m2": -6.6, "asymmetry": 0.8, "isotope": "137Ba", "quadrupole_coupling_size_MHz": 37.6, "highest_NQR_line_MHz": 20.7}, "Ba2": {"Vzz_1e21_V_per_m2": -3.5, "asymmetry": 0.51, "isotope": "137Ba", "quadrupole_coupling_size_MHz": 20.0, "highest_NQR_line_MHz": 10.4}, "Ba3": {"Vzz_1e21_V_per_m2": 1.76, "asymmetry": 0.86, "isotope": "137Ba", "quadrupole_coupling_size_MHz": 10.1, "highest_NQR_line_MHz": 5.62}, "Ba4": {"Vzz_1e21_V_per_m2": 4.52, "asymmetry": 0.88, "isotope": "137Ba", "quadrupole_coupling_size_MHz": 25.8, "highest_NQR_line_MHz": 14.5}, "In": {"Vzz_1e21_V_per_m2": 4.27, "asymmetry": 0.43, "Vzz_axis": "towards a neighbouring Ba", "isotope": "115In", "quadrupole_coupling_size_MHz": 79.7, "highest_NQR_line_MHz": 13.1}, "Ge": {"Vzz_1e21_V_per_m2": 1.54, "asymmetry": 0.45, "isotope": "73Ge", "quadrupole_coupling_size_MHz": 7.28, "highest_NQR_line_MHz": 1.19}}}, "ground_state": {"method": "r²SCAN", "program": "dft", "energy_above_hull_meV_per_atom": null, "magnetic_order": "antiferromagnetic"}, "notes_on_the_results": {"notes": ["By Löwdin's projections in the DFT code, In's p orbital along the axis of Vzz holds 0.79 electrons, and the two across it 0.81 each on average. These counts move charge from anions to cations, so they compare only between sites with like neighbours, and to about 0.03 electron. In our tests an imbalance of under 0.2 electron followed the gradient poorly.", "At Ba1, Ba2, Ba3, Ba4 and Ge, a coarser mesh of k-points may change the gradient by up to a quarter, or by 0.04 × 10²¹ V/m² where it is small.", "Where the asymmetry is near 1, Vzz's sign and axis say little.", "The remaining notes are on the crystal's structure and ground state.", "DFT often gives a metal weak moments that the real one lacks, so this one's may not be real.", "We don't give the energy above the hull, which is in doubt."]}, "run_times": {"this_property": ["r²SCAN single point with electric field gradients (22 atoms, 192 k-points, spin-polarised): 8.0 min on 16 vCPUs (Intel Xeon).", "r²SCAN single point with electric field gradients on a coarser k-mesh as a check (22 atoms, 100 k-points, spin-polarised): 81 s on 16 vCPUs (Intel Xeon).", "r²SCAN single point, 2 runs (22 atoms, 100 k-points, spin-polarised): 4.6 to 12 min each on 16 vCPUs (AMD EPYC).", "Together these used 6.9 vCPU-hours."]}}